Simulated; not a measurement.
{"formula": "YWO4Br", "space_group": "P-1", "property": "relaxed structure and formation energy", "method": {"name": "r²SCAN", "program": "dft", "known_error": "On oxides and halides in our tests, it missed measured formation enthalpies by 0.07 eV per atom and volumes by 1% on average. Its competing phases and elements may have used any of our builds. Put on one zero, their energies agreed within 0.13 meV per atom in nine of ten, but about one magnetic run in fifty ended in another state."}, "notes": ["A learned potential took the relaxation's first steps, and DFT finished it. No distortion of lower symmetry was looked for, except any that an order of spins or orbitals brings, so the crystal may be unstable against one.", "The values with spin–orbit coupling rest on a further run, with no atom moved. All the others leave it out.", "The hull is built from a list of measured and predicted phases of these elements, in the same method. Most of those were relaxed by a learned potential and then loosely by DFT, which in a few left the potential's cell as it was.", "In our tests the cohesive energies of 22 transition metals missed by 0.4 eV per atom on average, and a compound carries its elements' errors in proportion.", "A label such as Y1 counts that element's sites, in the structure's order.", "Our list of phases has no other structure of this formula, so none was compared.", "The gap in r²SCAN is typically 20 to 30% too narrow, by our tests."], "structure": {"cell": {"a": 6.967, "b": 7.25, "c": 10.884, "alpha": 102.76, "beta": 108.29, "gamma": 94.81}, "sites": [["Y", "2i", 0.1239, 0.337, 0.2342], ["Y", "2i", 0.1676, 0.1025, 0.7313], ["W", "2i", 0.224, 0.8166, 0.1329], ["W", "2i", 0.2675, 0.5847, 0.6252], ["O", "2i", 0.092, 0.0092, 0.1839], ["O", "2i", 0.1468, 0.6303, 0.1976], ["O", "2i", 0.1579, 0.7791, 0.7025], ["O", "2i", 0.1526, 0.7371, 0.9573], ["O", "2i", 0.1608, 0.5024, 0.4474], ["O", "2i", 0.2284, 0.3946, 0.6966], ["O", "2i", 0.4669, 0.349, 0.3337], ["O", "2i", 0.4919, 0.8885, 0.2038], ["Br", "2i", 0.2364, 0.9894, 0.478], ["Br", "2i", 0.3142, 0.2786, 0.0177]], "relaxed_in": "r²SCAN", "before_relaxation": {"source": "a calculated one from the Materials Project", "space_group": "P-1", "cell": {"a": 7.036, "b": 7.349, "c": 11.078, "alpha": 103.77, "beta": 107.99, "gamma": 94.29}, "sites": [["Y", "2i", 0.12, 0.3399, 0.2324], ["Y", "2i", 0.1601, 0.1103, 0.7308], ["W", "2i", 0.2282, 0.8146, 0.1335], ["W", "2i", 0.2685, 0.5886, 0.6261], ["O", "2i", 0.0977, 0.0137, 0.1837], ["O", "2i", 0.1367, 0.6349, 0.1992], ["O", "2i", 0.1549, 0.7862, 0.7026], ["O", "2i", 0.1565, 0.7303, 0.9566], ["O", "2i", 0.1654, 0.5022, 0.4471], ["O", "2i", 0.2219, 0.401, 0.6984], ["O", "2i", 0.4623, 0.3499, 0.3303], ["O", "2i", 0.4992, 0.8784, 0.2052], ["Br", "2i", 0.236, 0.9948, 0.4802], ["Br", "2i", 0.3096, 0.2794, 0.018]]}}, "values": {"formation_energy_eV_per_atom": -2.745, "energy_above_hull_meV_per_atom": 0, "cohesive_energy_eV_per_atom": 6.29, "band_gap_eV": 2.99, "gap_is_direct": false, "least_direct_gap_eV": 3.23, "density_g_per_cm3": 5.51, "volume_Å3_per_atom": 17.93, "magnetic_order": "none", "formation_energy_with_spin_orbit_eV_per_atom": -2.737, "band_gap_with_spin_orbit_eV": 2.95, "least_direct_gap_with_spin_orbit_eV": 3.18, "dimensions_of_bonding": 3, "is_polar": false, "nearest_neighbours_Å": {"W–O": 1.76, "Y–O": 2.24, "Y–Br": 2.9}, "neighbours": {"Y1": "6 O at 2.25 to 2.42 Å and 1 Br at 3.02 Å [1 more Br at 4.00 Å]", "Y2": "4 O at 2.24 to 2.43 Å and 3 Br (2 at 2.90 and 1 at 2.92 Å) [1 more O at 3.20 Å]", "W1 and W2": "4 O at 1.76 to 1.83 Å [WO₄ tetrahedron, angles 104 to 116°]", "O1 and O3": "1 W at 1.82 to 1.83 Å and 2 Y at 2.29 to 2.43 Å", "O2, O4, O5, O6, O7 and O8": "1 W at 1.76 to 1.78 Å and 1 Y at 2.24 to 2.29 Å", "Br1": "2 Y at 2.90 and 2.92 Å (106° apart)", "Br2": "2 Y at 2.90 and 3.02 Å (135° apart)"}, "shortest_distances_of_other_pairs_Å": {"Y–W": 3.52, "W–W": 3.77, "Y–Y": 3.79}, "lowest_mixture_of_other_formulas": [{"formula": "Y2W3O12", "space_group": "C2/c", "share_of_atoms": 0.809, "formation_energy_eV_per_atom": -2.866, "structure_is_by_analogy": true}, {"formula": "YBr3", "space_group": "R-3", "share_of_atoms": 0.191, "formation_energy_eV_per_atom": -2.159, "structure_is_by_analogy": true}], "energy_above_that_mixture_meV_per_atom": -14}, "notes_on_the_results": {"notes": ["Through its 6 O and 1 Br, Y1 shares an edge with 1 Y, and corners with 1 Y and 6 W. Through its 4 O and 3 Br, Y2 shares edges with 2 Y, and corners with 1 Y and 4 W. Through its 4 O, each W shares corners with 5 Y.", "The formation energy is relative to hcp Y (ferromagnetic in r²SCAN, unlike the real metal; the moments lower that metal by about 40 meV per Y atom), bcc W, O₂ molecules and solid Br₂.", "The relaxed crystal is itself among the listed phases, one from the Materials Project, and the Materials Project or the COD lists a sample in its space group.", "No moments survive from a start with parallel spins.", "The band gap is indirect, from the zone-boundary point k = (0, 0.5, −0.5) to the zone-boundary point k = (0.5, 0, −0.5). The least direct gap lies at the zone-boundary point k = (0, 0.5, −0.5). Here k is in the reciprocal axes of the conventional cell."]}, "run_times": {"relaxation_and_ground_state": ["The learned potential PET-MAD, first guess at the structure, which DFT may not use (28 atoms): 17 s on 4 vCPUs (AMD EPYC).", "r²SCAN single point, 2 runs (28 atoms): 12 s (84 k-points) and 17 s (24 k-points, spin-polarised) on 16 vCPUs (AMD EPYC).", "r²SCAN single point (28 atoms, 12 k-points): 16 s on 4 vCPUs (AMD EPYC).", "r²SCAN relaxation (28 atoms, 24 k-points, 7 steps): 21 s on 16 vCPUs (AMD EPYC).", "r²SCAN single point with band energies, 3 runs (28 atoms, 24 k-points): from 15 s (bands at 45 k-points) to 36 s (bands at 108 k-points) on 16 vCPUs (AMD EPYC), summing to 69 s.", "r²SCAN+SOC single point with band energies (28 atoms, 12 k-points, bands at 13 k-points): 27 s on 16 vCPUs (AMD EPYC).", "Together these used 41 vCPU-minutes."]}}